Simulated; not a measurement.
{"formula": "Ho2SiO5", "space_group": "P2_1/c", "property": "Bader charges", "method": {"name": "r²SCAN, with Bader's analysis of the density", "program": "our DFT code", "known_error": "In our tests on ten compounds of lanthanides with 4f in the core, our DFT code's charge on the lanthanide was 0.03 to 0.08 e higher than VASP's, and no other element's differed by more."}, "notes": ["Sites are numbered by element in the order of the structure's list, and are given only where an element's atoms differ by 0.05 e or more.", "A Bader charge is not an oxidation state: in a salt it's usually smaller, and in an alloy it also counts how the atoms share the space.", "Our own script averages the atoms' charges, and gives any maximum of the density on a bond between two like atoms of a non-metal or metalloid to those atoms.", "The remaining notes are on the crystal's structure and ground state.", "A real form can lie above another if it is made at high pressure or temperature. DFT can also misrank two forms, as r²SCAN puts rutile above anatase, and hcp Co above bcc.", "Ho is calculated as trivalent, with its 4f electrons held in the core, so their moment and levels are left out. Its PAW file is pslibrary's, regenerated with an added f projector that was set by agreement with VASP.", "The gap in r²SCAN is usually too narrow, but the 4f levels that are left out, above all Pr's and Tb's, can really lie inside a wide gap, and make the real one narrower still."], "caution": "The crystal's structure or ground state is in some doubt; see the notes after the results.", "structure": {"cell": {"a": 9.008, "b": 6.806, "c": 6.653, "beta": 105.77}, "sites": [["Ho", "4e", 0.0286, 0.125, 0.232], ["Ho", "4e", 0.3745, 0.139, 0.0573], ["Si", "4e", 0.2993, 0.5893, 0.0259], ["O", "4e", 0.1141, 0.1184, 0.9391], ["O", "4e", 0.1142, 0.6357, 0.9908], ["O", "4e", 0.2916, 0.0716, 0.3372], ["O", "4e", 0.3749, 0.0508, 0.7248], ["O", "4e", 0.3953, 0.7153, 0.5187]], "relaxed_in": "r²SCAN", "starting_structure": "a measured one from the Crystallography Open Database"}, "values": {"mean_charges_e": {"Ho": 2.24, "Si": 3.31, "O": -1.56}, "charges_of_unlike_sites_e": {"Ho1": 2.21, "Ho2": 2.26, "O1": -1.42, "O2": -1.6, "O3": -1.57, "O4": -1.59, "O5": -1.6}, "mean_basin_volumes_Å3": {"Ho": 12.8, "Si": 2.8, "O": 13.9}}, "ground_state": {"method": "r²SCAN", "program": "our DFT code", "energy_above_hull_meV_per_atom": 11, "magnetic_order_without_4f_moments": "none"}, "notes_on_the_results": {"notes": ["The remaining notes are on the crystal's structure and ground state.", "The crystal lies 11 meV per atom above another structure of this formula, one built by analogy with a form of Dy₂SiO₅, in space group C2/c."]}, "run_times": {"this_property": ["Our DFT code, r²SCAN single point with Bader charges (32 atoms, 96 k-points): 22 s on 16 vCPUs (AMD EPYC)."]}}